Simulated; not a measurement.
{"formula": "YHf3Al8", "space_group": "R3m", "property": "orbital make-up of the electronic states", "method": {"name": "r²SCAN, with Löwdin's projections of the states", "program": "our DFT code", "known_error": "In our tests on 61 crystals, our DFT code and VASP agreed within 0.05 eV on a centre and 1 point on a share nine times in ten, but another choice of orbitals often changes a share by 10 to 60% of itself, and typically moves a centre by 0.1 eV, or by 0.3 for an early metal's d and 0.7 for a metal's p."}, "notes": ["Our DFT code projects the states on free atoms' orbitals, made orthogonal by Löwdin's method, and our own script averages over energy, so counts and shares are approximate.", "A shell's centre is the mean energy of the middle 80% of its filled states, over all its element's atoms, and its marks are the means around their 10% and 90% points. Its count includes its share of the bonds, so a formally empty shell has one too.", "Energies are from the Fermi level, and states are counted down to −17 eV. A shell may have gaps between its marks, so its centre is a mean and needn't be a level. Weight in a distant band can pull a mark far out, and the centre too.", "Densities of states are of both spins, and are converged to about 5%, except beside narrow peaks and in dips. Those at the Fermi level are averaged over about 0.1 eV, so beside a steep edge they take in its tail.", "The rest of the states lies in shells that aren't named, such as most elements' outer s, or in no orbital, as between the atoms. Most metals' empty p shells aren't projected on, so their neighbours' counts and shares take in part of that weight.", "The d shell of Y is wide enough to take in part of the neighbours' states, so its weight in the filled states and at the Fermi level can be too high.", "These states are calculated without spin–orbit coupling, which would split Hf 5d."], "structure": {"cell": {"a": 5.322, "c": 26.162}, "sites": [["Y", "3a", 0, 0, 0], ["Hf", "3a", 0, 0, 0.1266], ["Hf", "3a", 0, 0, 0.5007], ["Hf", "3a", 0, 0, 0.6223], ["Al", "3a", 0, 0, 0.3121], ["Al", "3a", 0, 0, 0.8129], ["Al", "9b", 0.1662, 0.8338, 0.3979], ["Al", "9b", 0.1676, 0.8324, 0.8944]], "relaxed_in": "r²SCAN", "starting_structure": "a calculated one from the Alexandria database"}, "values": {"filled_shells": {"Y 4d": {"electrons_per_atom": 2.4, "centre_eV": -2.25, "lower_mark_eV": -5.9, "upper_mark_eV": -0.5}, "Hf 5d": {"electrons_per_atom": 3.1, "centre_eV": -2.02, "lower_mark_eV": -5.3, "upper_mark_eV": -0.5}, "Al 3p": {"electrons_per_atom": 2.3, "centre_eV": -3.9, "lower_mark_eV": -8.1, "upper_mark_eV": -1.2}}, "states_at_the_fermi_level_per_eV_per_atom": 0.36, "mean_states_per_eV_per_atom_in_ranges_from_the_fermi_level": {"−1.5 to 0 eV": 0.49, "−0.3 to 0 eV": 0.26, "0 to 0.3 eV": 0.34, "0 to 1.5 eV": 0.53}, "shares_at_the_fermi_level_percent": {"Hf 5d": 63, "Y 4d": 16, "Al 3p": 9, "the rest": 11}, "states_at_the_fermi_level_per_eV_per_atom_of_its_element": {"Y 4d": 0.72, "Hf 5d": 0.91, "Al 3p": 0.051}}, "ground_state": {"method": "r²SCAN", "program": "our DFT code", "energy_above_hull_meV_per_atom": 30, "magnetic_order": "none"}, "notes_on_the_results": {"notes": ["Within 1.5 eV of the Fermi level the density of states, per eV and atom and averaged over about 0.1 eV, is highest (0.72) at −0.90 eV. It stays above half of that from −1.83 to −0.53 eV, which reaches beyond those 1.5 eV. Within 1.5 eV of the Fermi level it is lowest (0.23) at +0.25 eV."]}, "run_times": {"this_property": ["Our DFT code, r²SCAN single point with density of states (12 atoms, 8×8×8 k-mesh, 15×15×15 k-mesh for the density of states): 55 s on 16 vCPUs (AMD EPYC)."]}}